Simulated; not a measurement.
{"formula": "CaCuAs", "space_group": "P6_3/mmc", "property": "lattice thermal conductivity", "of": {"temperature_K": 300}, "method": {"name": "the phonons' Boltzmann equation with three-phonon, four-phonon and isotope scattering, and wave-like tunnelling between branches, on forces from r²SCAN", "program": "The DFT code, phono3py 4.13 and FourPhonon 1.3, with our own scripts for the force constants", "known_error": "In our test of r²SCAN near 300 K on 44 crystals that are bonded in three dimensions, it lay typically 13% above single crystals' measured values and 50% above polycrystals', and one in ten was off by a factor of 2."}, "notes": ["The crystal is taken as perfectly ordered, and any mixing of its elements on one kind of site, as in a solid solution, would usually lower the conductivity, and greatly if their masses differ widely.", "The conductivity is a mean over directions, for the perfect lattice as it is at 0 K, whether or not that survives to this temperature.", "The force constants were fitted to the forces in 92 randomly displaced supercells, without the long-range forces of Born charges, for which the crystal's gap in r²SCAN is too narrow.", "The strongest bonds set the cubic forces' share, which says little of a loosely held atom.", "The carriers' medians are weighted by the heat that each mode carries, and that of the free path needn't be the product of the other two. These medians follow whichever modes still carry the heat, so more scattering can raise them.", "Branches are counted from the lowest at each wavevector.", "The phonons' mesh has 2,025 wavevectors, and a listed mode's share of the heat is that of all its equivalent wavevectors together. The modes nearest Γ also stand for the longer waves that the mesh misses, so their shares, and those of the lowest frequencies, depend on the mesh.", "Tunnelling between branches is in the conductivity, and is left out of the shares of the heat and of the medians.", "The grains' walls are taken to scatter every phonon. The values by axis within one grain have the bulk crystal's tunnelling.", "Wavevectors q are in the reciprocal axes of the conventional cell."], "caution": "The crystal's structure or ground state is in some doubt; see the notes after the results.", "structure": {"cell": {"a": 4.158, "c": 7.945}, "sites": [["Ca", "2a", 0, 0, 0], ["Cu", "2c", "1/3", "2/3", 0.25], ["As", "2d", "1/3", "2/3", 0.75]], "relaxed_in": "r²SCAN", "starting_structure": "a calculated one from the Materials Project"}, "values": {"conductivity_W_per_m_K": 5.5, "conductivity_by_axis_W_per_m_K": {"a": 6.5, "b": 6.5, "c": 3.4}, "isotopically_pure_conductivity_W_per_m_K": 5.6, "conductivity_in_100_nm_grains_W_per_m_K": 3.9, "conductivity_by_axis_within_one_100_nm_grain_W_per_m_K": {"a": 4.7, "b": 4.7, "c": 2.3}, "frequency_below_which_heat_is_carried_in_100_nm_grains_cm-1": {"50%": 90, "90%": 157}, "percent_of_heat_by_the_lowest_three_branches_in_100_nm_grains": 51, "lattice_thermal_diffusivity_mm2_per_s": 2.8, "isochoric_heat_capacity_MJ_per_m3_K": 1.99, "heat_carriers": {"median_free_path_nm": 24, "median_speed_km_per_s": 2.7, "median_lifetime_ps": 7.6, "percent_of_heat_capacity_that_carries_half_the_heat": 1.7}, "frequency_below_which_heat_is_carried_cm-1": {"50%": 72, "90%": 137}, "percent_of_heat_by_frequency_cm-1": {"0 to 20": 4, "20 to 40": 21, "40 to 60": 15, "60 to 80": 15, "80 to 100": 14, "100 to 120": 16, "120 to 140": 6, "140 to 160": 2, "160 to 180": 2, "over 180": 5}, "percent_of_heat_by_branch": {"1": 16, "2": 18, "3": 27, "4": 6, "5": 9, "6": 8, "7 to 18": 17}, "modes_that_carry_the_most_heat": [{"branch": 3, "at": "q = (1/15, 0, 0)", "equivalent_wavevectors": 6, "frequency_cm-1": 36, "speed_km_per_s": 5.8, "lifetime_ps": 52, "percent_of_heat": 6.6}, {"branch": 3, "at": "q = (1/15, 0, 1/9)", "equivalent_wavevectors": 12, "frequency_cm-1": 40, "speed_km_per_s": 5.3, "lifetime_ps": 22, "percent_of_heat": 3.8}, {"branch": 2, "at": "q = (1/15, 0, 0)", "equivalent_wavevectors": 6, "frequency_cm-1": 21, "speed_km_per_s": 3.4, "lifetime_ps": 67, "percent_of_heat": 2.9}, {"branch": 3, "at": "q = (0, 0, 1/9)", "equivalent_wavevectors": 2, "frequency_cm-1": 19, "speed_km_per_s": 4.1, "lifetime_ps": 170, "percent_of_heat": 2.8}, {"branch": 1, "at": "q = (1/15, 0, 1/9)", "equivalent_wavevectors": 12, "frequency_cm-1": 22, "speed_km_per_s": 2.8, "lifetime_ps": 54, "percent_of_heat": 2.5}, {"branch": 2, "at": "q = (1/15, 0, 1/9)", "equivalent_wavevectors": 12, "frequency_cm-1": 25, "speed_km_per_s": 3.2, "lifetime_ps": 39, "percent_of_heat": 2.4}, {"branch": 1, "at": "q = (1/15, 0, 2/9)", "equivalent_wavevectors": 12, "frequency_cm-1": 32, "speed_km_per_s": 2.7, "lifetime_ps": 48, "percent_of_heat": 1.7}, {"branch": 3, "at": "q = (1/15, 1/15, 1/9)", "equivalent_wavevectors": 12, "frequency_cm-1": 64, "speed_km_per_s": 5.2, "lifetime_ps": 11, "percent_of_heat": 1.4}], "heat_capacity_weighted_anharmonic_linewidth_percent_of_frequency": 1.4, "cubic_forces_at_classical_thermal_displacements_percent_of_harmonic": 20, "four_phonon_percent_of_heat_carrying_phonons_scattering": 9, "tunnelling_percent_of_conductivity": 3}, "ground_state": {"method": "r²SCAN", "program": "dft", "energy_above_hull_meV_per_atom": 0, "magnetic_order": "none"}, "notes_on_the_results": {"notes": ["The conductivity would be 10% higher without four-phonon scattering, and 1% lower in the relaxation-time approximation.", "Our own correction for the longest sound waves, which phono3py's mesh samples poorly, gives 9% of the conductivity.", "Tunnelling isn't calculated again for the mean values without four-phonon scattering, with one isotope of each element and in grains, but is held at 0.14 W/(m K).", "By the fitted force constants, the lowest optical mode at Γ is 82 cm⁻¹, moving the atoms mostly perpendicular to c, with 51% of its kinetic energy on Cu and 49% on As; and the lowest mode of the waves that double the cell, at A, is 54 cm⁻¹, moving the atoms mostly perpendicular to c, with 43% of its kinetic energy on As, 40% on Cu and 16% on Ca.", "A separate calculation of its harmonic spectrum, by frozen waves, found no imaginary mode at its own wavevectors.", "The remaining notes are on the crystal's structure and ground state.", "In r²SCAN, a gap as narrow as this crystal's is often half the real one, or less."]}, "run_times": {"this_property": ["Drawing of randomly displaced supercells: 1 s on 4 vCPUs (Intel Xeon).", "r²SCAN single point, 94 runs: from 11 s (18 atoms, 48 k-points) to 58 s (30 atoms, 80 k-points) on 16 vCPUs (AMD EPYC), summing to 37 min.", "r²SCAN single point, 2 runs (18 atoms, 36 k-points): 25 s each on 4 vCPUs (AMD EPYC).", "phono3py and FourPhonon, phonon Boltzmann transport with three-phonon scattering and randomly sampled four-phonon processes, after a fit of force constants to given forces (6 atoms, 2,025 three-phonon q-points): 2.1 min on 16 vCPUs (Intel Xeon).", "Together these used 10 vCPU-hours."]}}